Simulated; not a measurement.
{"formula": "CuZn2Ga8", "space_group": "C2/m", "property": "plasma frequency and Fermi velocity", "method": {"name": "r²SCAN", "program": "The DFT code and BoltzTraP2 26.3.1", "known_error": "In our tests on 28 metals, its plasma frequencies missed the measured ones by 13% in the median and were mostly too high, most of all in the magnets Fe and FeSn, at 1.7 and 2.6 times the measured."}, "notes": ["BoltzTraP2 interpolated the bands from 13663 irreducible k-points. The sums over the Fermi surface are at 300 K, without spin–orbit coupling. The plasma frequency is Drude's, unscreened. All electrons are taken to have one mean free path λ, which isn't calculated. Correlations that make electrons heavier are left out."], "structure": {"cell": {"a": 10.54, "b": 8.078, "c": 4.633, "beta": 101.72}, "sites": [["Cu", "2a", 0, 0, 0], ["Zn", "4i", 0.1223, 0, 0.5447], ["Ga", "4i", 0.2419, 0, 0.1146], ["Ga", "4i", 0.3731, 0, 0.6797], ["Ga", "8j", 0.0686, 0.2802, 0.7899]], "relaxed_in": "r²SCAN", "starting_structure": "a calculated one from the Alexandria database"}, "values": {"plasma_frequency_eV": 6.18, "rms_fermi_velocity_1e5_m_per_s": 9.93, "resistivity_times_mean_free_path_1e-16_ohm_m2": 13.7, "lowest_plasma_frequency_eV": 4.94, "highest_plasma_frequency_eV": 7.42, "resistivity_times_mean_free_path_along_best_axis_1e-16_ohm_m2": 9.73, "resistivity_times_mean_free_path_along_worst_axis_1e-16_ohm_m2": 20.0}, "ground_state": {"method": "r²SCAN", "program": "dft", "energy_above_hull_meV_per_atom": 94, "magnetic_order": "none"}, "notes_on_the_results": {"notes": ["The plasma frequency is 7.42 eV at 27° from the normal to the ab plane, 5.91 along b and 4.94 at 6° from [10−1], with a root mean square of 6.18. On their own k-mesh, these sums have 0.26 states per eV and atom at the Fermi level.", "The resistivity times λ is 9.73 × 10⁻¹⁶ Ω m² at 29° from the normal to the ab plane, 15.2 along b and 20.0 at 7° from [10−1], with a harmonic mean of 13.7."]}, "run_times": {"this_property": ["r²SCAN single point with band energies, 21 runs (11 atoms, 252 k-points): from 11 s (bands at 320 k-points) to 83 s (bands at 1,952 k-points) on 16 vCPUs, summing to 14 min.", "BoltzTraP2, band interpolation and Boltzmann transport, 4 runs (11 atoms): from 10 s (6 bands, 113 irreducible k-points) to 53 s (7 bands, 2,322 irreducible k-points) on 4 vCPUs (AMD EPYC), summing to 1.7 min.", "BoltzTraP2, band interpolation and Boltzmann transport, 2 runs (11 atoms, 7 bands): 2.7 min (6,512 irreducible k-points) and 7.8 min (13,663 irreducible k-points) on 32 vCPUs (AMD EPYC).", "Together these used 9.3 vCPU-hours."]}}